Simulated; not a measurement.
{"conductor": "Ru (hcp)", "boundary": "(10-12)[1-210] symmetric tilt boundary", "disorientation_deg": 85, "guest": "B", "series": ["The resistance that guests add to the (10-12)[1-210] symmetric tilt boundary of Ru (hcp)", "The resistance that B adds to conductors' grain boundaries"], "method": "Landauer transmission at zero bias between two semi-infinite perfect crystals, from plane-wave PAW DFT in our DFT code, in r²SCAN, PBEsol and LAK (the meta-GGA of Lebeda, Aschebrock and Kümmel), all on one structure. The junction's potential comes from a slab of 63 atoms, with about 15 Å or more of each crystal, k-points that span 38 Å or more, a Gaussian smearing of 0.1 eV and no search for lower electronic states. Each crystal's potential comes from a bulk run of its own. The plane waves fade out smoothly around 450 eV in r²SCAN, 360 eV in PBEsol and 570 eV in LAK. The conductance per area, G, is averaged over the electrons' energies at 300 K, with the atoms at rest, and is summed over 1,100 inequivalent k-points in r²SCAN, which the program refined. With G₁ and G₂ the perfect crystals' ballistic conductances, the specific resistance is 1/G − (1/G₁ + 1/G₂)/2, a formula that takes the arriving electrons' directions to be randomised. 1 fΩ m² is 10⁻¹⁵ Ω m². Those sizes and methods are of the cell with 5.84 guests per nm². The clean boundary has the same cutoffs, in its own repeat.", "structure_found_by": "The clean boundary is flat, ordered and at 0 K. 2,447 trials on interatomic potentials, ranked by the learned potential PET-MAD, proposed its forms. r²SCAN relaxed the best in a periodic bicrystal, whose boundaries are about 13 Å apart, and this is the lowest that ended soundly, or the simplest that ties with it. It was then set between two perfect crystals at r²SCAN's lattice, which were held at the offset of that bicrystal's grains, and r²SCAN relaxed the 19 Å between them again, in a slab with about 7 Å or more of each. At 1.46 guests per nm², a learned potential proposed the guest's sites, r²SCAN relaxed 7 of them, and the lowest sound one was taken. Each denser cell starts from that site in a smaller repeat, with no new search, so it needn't be the lowest form at its coverage, and whether it would form wasn't calculated. Every cell was relaxed as a bicrystal with guests at one of its two boundaries, whose grains could part and slide, and then between perfect crystals as the clean one was. The guests are an ordered array, and not a random one. The dilute guest had no moment over 0.1 μB, so no cell has spin.", "tests": "On 15 ordered grain boundaries in 11 conductors, 25 Å of each crystal in the slab changed the resistance by at most 0.5%. Relaxing a region about 10 Å thicker around each of those boundaries changed its resistance by at most 2%. As a second code, SIESTA with TBtrans repeated 200 of our smaller ordered boundaries in PBEsol, on the same structures and by the same formula. Of those, 95 had a guest, and 183 were drawn at random. It gave no result on 2 more. Our DFT code's whole resistance differed from SIESTA's by a median 1.3%, and by at most 20%. In seven null tests, in which the guest was the host's own atom in a shaken supercell, the resistance came within 1.5% of the clean boundary's, and our margin for a real change is twice that. Without the refined run, what the guests add in the main method moved by a median 0.2% of the clean boundary's resistance, and by at most 3%, in 51 cells of 19 cases. A null test at copper's coherent twin was then 3.6% off, so without that run the margin is 7% at a boundary that reflects under a tenth.", "lab_check": "We found no usable measurement of what a known amount of an impurity adds to a boundary's resistance. On elemental metals' clean boundaries this method missed its lab check, as in earlier studies, since real polycrystals resisted up to several times as much.", "the_dilute_site": {"about": "In r²SCAN, PBEsol and RPBE, on r²SCAN's structures, scaled to each method's lattice, at a fixed length and at 0 K. A negative energy favours the boundary over the guest's lowest site in the bulk. In 20 tests, twice the area moved such an energy by about 0.04 eV on average (3 to 6% of the mean size), and by 0.2 eV at most. The lab check above isn't of these energies.", "sort": "an added atom", "distance_from_the_boundary's_plane_A": 1.27, "segregation_energy_eV": {"r²SCAN": -0.96, "PBEsol": -1.0, "RPBE": -0.86}}, "by_coverage": [{"guests_per_nm2": 1.46, "guests'_spacing_along_their_rows_and_between_those_A": [8.3, 8.2], "doubts": ["Some of these results are doubtful; see the notes after them."], "results": {"r²SCAN": {"specific_resistance_fOhm_m2": 0.529, "conductance_per_fOhm_m2": 0.9067, "perfect_crystal's_ballistic_conductance_per_fOhm_m2": 1.74, "percent_of_channels_reflected": 47.9, "program's_estimate_of_the_k_sum's_error_in_the_conductance_percent": 0.9}, "PBEsol": {"specific_resistance_fOhm_m2": 0.528, "conductance_per_fOhm_m2": 0.9048, "perfect_crystal's_ballistic_conductance_per_fOhm_m2": 1.73, "percent_of_channels_reflected": 47.8, "program's_estimate_of_the_k_sum's_error_in_the_conductance_percent": 0.9}, "LAK": {"specific_resistance_fOhm_m2": 0.534, "conductance_per_fOhm_m2": 0.9037, "perfect_crystal's_ballistic_conductance_per_fOhm_m2": 1.75, "percent_of_channels_reflected": 48.3, "program's_estimate_of_the_k_sum's_error_in_the_conductance_percent": 0.9}}, "clean_boundary's_specific_resistance_fOhm_m2": {"r²SCAN": 0.544, "PBEsol": 0.544, "LAK": 0.55}, "added_resistance_fOhm_m2": {"r²SCAN": -0.015, "PBEsol": -0.016, "LAK": -0.016}, "added_as_percent_of_the_clean": {"r²SCAN": -3, "PBEsol": -3, "LAK": -3}, "agreement": "The change is within our margin of 3% in every method.", "in_r²SCAN": {"guest's_neighbours_within_1.25_times_its_shortest_bonds_A": {"Ru": [2.03, 2.04, 2.07, 2.07, 2.2, 2.2]}, "widening_over_the_clean_boundary_A": 0.08, "grains'_slide_from_the_start_A": 0.03, "largest_change_in_a_distance_under_3.5_A_from_the_start_A": 0.02, "guest's_Bader_charge_e": -0.11}, "notes_on_the_results": {"doubts": ["In r²SCAN and PBEsol and LAK this cell or the clean one lacks the second, refined self-consistent run, so their difference is less sure.", "In the transmission's longer slab r²SCAN leaves a force of 0.13 eV/Å on a relaxed atom."]}}, {"guests_per_nm2": 2.92, "guests'_spacing_along_their_rows_and_between_those_A": [5.4, 6.3], "doubts": ["Some of these results are doubtful; see the notes after them."], "results": {"r²SCAN": {"specific_resistance_fOhm_m2": 0.546, "conductance_per_fOhm_m2": 0.8916, "perfect_crystal's_ballistic_conductance_per_fOhm_m2": 1.74, "percent_of_channels_reflected": 48.7, "program's_estimate_of_the_k_sum's_error_in_the_conductance_percent": 0.9}, "PBEsol": {"specific_resistance_fOhm_m2": 0.547, "conductance_per_fOhm_m2": 0.8885, "perfect_crystal's_ballistic_conductance_per_fOhm_m2": 1.73, "percent_of_channels_reflected": 48.6, "program's_estimate_of_the_k_sum's_error_in_the_conductance_percent": 0.9}, "LAK": {"specific_resistance_fOhm_m2": 0.549, "conductance_per_fOhm_m2": 0.8906, "perfect_crystal's_ballistic_conductance_per_fOhm_m2": 1.74, "percent_of_channels_reflected": 48.9, "program's_estimate_of_the_k_sum's_error_in_the_conductance_percent": 0.9}}, "clean_boundary's_specific_resistance_fOhm_m2": {"r²SCAN": 0.544, "PBEsol": 0.544, "LAK": 0.55}, "added_resistance_fOhm_m2": {"r²SCAN": 0.002, "PBEsol": 0.003, "LAK": -0.001}, "added_as_percent_of_the_clean": {"r²SCAN": 0, "PBEsol": 1, "LAK": 0}, "agreement": "The change is within our margin of 3% in every method.", "in_r²SCAN": {"guest's_neighbours_within_1.25_times_its_shortest_bonds_A": {"Ru": [2.02, 2.09, 2.09, 2.09, 2.24, 2.24]}, "widening_over_the_clean_boundary_A": 0.18, "grains'_slide_from_the_start_A": 0.24, "largest_change_in_a_distance_under_3.5_A_from_the_start_A": 0.37, "guest's_Bader_charge_e": -0.09}, "notes_on_the_results": {"doubts": ["In r²SCAN and PBEsol and LAK this cell or the clean one lacks the second, refined self-consistent run, so their difference is less sure.", "In the transmission's longer slab r²SCAN leaves a force of 0.13 eV/Å on a relaxed atom."]}}, {"guests_per_nm2": 5.84, "guests'_spacing_along_their_rows_and_between_those_A": [2.7, 6.3], "doubts": ["Some of these results are doubtful; see the notes after them."], "results": {"r²SCAN": {"specific_resistance_fOhm_m2": 0.562, "conductance_per_fOhm_m2": 0.8802, "perfect_crystal's_ballistic_conductance_per_fOhm_m2": 1.74, "percent_of_channels_reflected": 49.5, "program's_estimate_of_the_k_sum's_error_in_the_conductance_percent": 0.8}, "PBEsol": {"specific_resistance_fOhm_m2": 0.56, "conductance_per_fOhm_m2": 0.8791, "perfect_crystal's_ballistic_conductance_per_fOhm_m2": 1.73, "percent_of_channels_reflected": 49.3, "program's_estimate_of_the_k_sum's_error_in_the_conductance_percent": 0.8}, "LAK": {"specific_resistance_fOhm_m2": 0.569, "conductance_per_fOhm_m2": 0.8764, "perfect_crystal's_ballistic_conductance_per_fOhm_m2": 1.75, "percent_of_channels_reflected": 49.9, "program's_estimate_of_the_k_sum's_error_in_the_conductance_percent": 0.8}}, "clean_boundary's_specific_resistance_fOhm_m2": {"r²SCAN": 0.544, "PBEsol": 0.544, "LAK": 0.55}, "added_resistance_fOhm_m2": {"r²SCAN": 0.018, "PBEsol": 0.016, "LAK": 0.019}, "added_as_percent_of_the_clean": {"r²SCAN": 3, "PBEsol": 3, "LAK": 3}, "agreement": "The change is within our margin of 3% in some of the methods.", "in_r²SCAN": {"guest's_neighbours_within_1.25_times_its_shortest_bonds_A": {"Ru": [2.05, 2.15, 2.15, 2.2, 2.37, 2.37]}, "widening_over_the_clean_boundary_A": 0.32, "grains'_slide_from_the_start_A": 0.54, "largest_change_in_a_distance_under_3.5_A_from_the_start_A": 0.55, "guest's_Bader_charge_e": -0.05}, "notes_on_the_results": {"doubts": ["From its start at the searched site the grains slid by 0.5 Å, and neighbours' distances changed by up to 0.6 Å. So the boundary has changed its form, and the added resistance includes that.", "In r²SCAN and PBEsol and LAK this cell or the clean one lacks the second, refined self-consistent run, so their difference is less sure.", "In the transmission's longer slab r²SCAN leaves a force of 0.12 eV/Å on a relaxed atom."]}}], "the_boundary": {"about": "In r²SCAN, for the clean boundary in the periodic bicrystal. A bond joins atoms within 3.24 Å. An atom is disturbed if its neighbours lie, as a root mean square, over a tenth of the shortest bond from their places in either grain.", "lattice_constants_A": [2.704, 2.704, 4.262], "energy_J_m2": 0.97, "excess_volume_A3_per_A2": 0.09, "repeat's_area_A2": 17.1, "the_boundary's_plane_is": "a mirror", "disturbed_atoms_per_nm2": 11.7, "net_bonds_missing_per_nm2": 0.0, "shortest_distances_A": {"bicrystal": {"Ru–Ru": 2.53}, "bulk": {"Ru–Ru": 2.64}}}, "structure_at_5.84_guests_per_nm2": {"guest's_place_among_the_atoms_between_counted_from_0": 13, "repeat_in_the_plane_A": [[2.7041, 0.0, 0.0], [0.0, 6.3328, 0.0]], "lower_crystal": {"fills_the_heights_below_A": 3.211, "vectors_A": [[-2.7041, 0.0, 0.0], [0.0, -6.3328, 0.0], [1.352, 1.732, 1.5762]], "atoms_A": [["Ru", -1.352, 2.71, 4.525], ["Ru", 0.0, 1.853, 6.626]]}, "atoms_between_A": [["Ru", 0.0, 4.721, 3.477], ["Ru", 1.352, 2.713, 4.528], ["Ru", 1.352, 0.13, 5.041], ["Ru", 0.0, 4.442, 6.098], ["Ru", 0.0, 1.849, 6.629], ["Ru", 1.352, 6.172, 7.676], ["Ru", 1.352, 3.579, 8.205], ["Ru", 0.0, 1.57, 9.256], ["Ru", 0.0, 5.321, 9.764], ["Ru", 1.352, 3.318, 10.802], ["Ru", 1.352, 0.74, 11.413], ["Ru", 0.0, 5.044, 12.392], ["Ru", 0.0, 2.417, 12.875], ["B", 1.352, 4.471, 13.965], ["Ru", 1.352, 0.332, 14.143], ["Ru", 1.352, 2.744, 15.069], ["Ru", 0.0, 4.847, 15.871], ["Ru", 0.0, 1.028, 16.461], ["Ru", 1.352, 3.068, 17.573], ["Ru", 1.352, 5.64, 18.035], ["Ru", 0.0, 1.305, 19.104], ["Ru", 0.0, 3.911, 19.652], ["Ru", 1.352, 5.93, 20.695], ["Ru", 1.352, 2.181, 21.209], ["Ru", 0.0, 4.183, 22.265]], "upper_crystal": {"fills_the_heights_above_A": 22.526, "vectors_A": [[2.7041, 0.0, 0.0], [0.0, 6.3328, 0.0], [-1.352, -1.732, 1.5762]], "atoms_A": [["Ru", 0.0, 1.315, 19.111], ["Ru", -1.352, 2.172, 21.213]]}}, "run_times": ["r²SCAN relaxation between two leads, in our DFT code, 2 runs (42 to 43 atoms): 48 to 149 s each on 16 vCPUs (AMD EPYC).", "r²SCAN relaxation of a bicrystal and its third vector, in our DFT code (129 atoms): 161 s on 32 vCPUs (AMD EPYC).", "r²SCAN relaxation of a bicrystal and its third vector, in our DFT code (128 atoms): 11 s on one H200.", "r²SCAN relaxation between two leads, in our DFT code, 2 runs (85 to 169 atoms): 107 to 318 s each on 32 vCPUs (AMD EPYC).", "r²SCAN transmission in our DFT code, 2 runs (125 to 249 atoms): 1,491 to 5,188 s each on 32 vCPUs (AMD EPYC).", "PBEsol transmission in our DFT code, 2 runs (125 to 249 atoms): 838 to 3,944 s each on 32 vCPUs (AMD EPYC).", "LAK transmission in our DFT code, in which at least one calculation stopped for want of memory (249 atoms): 2,215 s on 32 vCPUs (Intel Xeon).", "LAK transmission in our DFT code (249 atoms): 349 s on one H100.", "r²SCAN transmission in our DFT code, 2 runs (62 to 63 atoms): 333 to 829 s each on 16 vCPUs (AMD EPYC).", "PBEsol transmission in our DFT code, 2 runs (62 to 63 atoms): 295 to 560 s each on 16 vCPUs (AMD EPYC).", "LAK transmission in our DFT code, 2 runs (62 to 63 atoms): 379 to 900 s each on 16 vCPUs (AMD EPYC).", "r²SCAN relaxation of a bicrystal and its third vector, in our DFT code, 4 runs (32 to 65 atoms): 30 to 93 s each on 16 vCPUs (AMD EPYC).", "LAK transmission in our DFT code (125 atoms): 1,005 s on 32 vCPUs (AMD EPYC)."]}